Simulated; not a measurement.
{"formula": "InAs", "space_group": "F-43m", "property": "point defect", "of": {"defect": "Mo on In's site"}, "method": {"name": "r²SCAN+rVV10 supercell at one k-point, searched from several starting structures in PBEsol, corrected for its size, and set against HSE06's band edges, with the energies of the states that are stable or nearly so from a larger supercell of 128 atoms", "program": "VASP 6.6.1, with our DFT code for the band edges and the permittivity, and pydefect 0.10.1 for the correction", "known_error": "Twenty-nine levels of Ti to Cu, nearly all in tetrahedral semiconductors, were 0.2 eV from measured ones on average, but both in gaps of over 3.5 eV were 0.8 too high; formation energies were 0.5 eV off for Schottky and Frenkel pairs, nearly all in halides, and a like calculation of neutral oxygen vacancies was 0.8 eV off; those tests had no larger supercell and no 4d or 5d guest. This method failed a later check on impurities in Ge, which was that check's only host with a gap under 1 eV. It missed 7 of 21 measured levels, and we allowed at most a fifth. With each missed one put at a band edge, it was off by 24% of the gap on average, and a guess of mid-gap by 23%. That leaves out 9 more, which it hadn't settled or hadn't been run for."}, "notes": ["Charges from +3 to −3 were calculated, in a supercell of 54 atoms whose images lie 12.9 Å apart. There, at one mean-value k-point, away from Γ, VASP relaxed 27 defect structures with PBEsol, and then, with r²SCAN+rVV10, the best at each charge that the defect held. A relaxation stops, often at its first step in the second functional, once it is predicted to gain under 4 meV more in the first or 8 meV in the second, and that gain is counted. One that runs out of steps may have up to 50 meV left. The size correction (after Kumagai and Oba) uses a static permittivity of 14.9, from our DFT code's perturbation theory with r²SCAN. That functional gives this crystal a direct gap of only 0.15 eV, so the permittivity is a rough one, from a coarse k-mesh that avoids the points of high symmetry.", "Where Mo has a partly filled d or f shell, its levels are less sure, since r²SCAN misplaces such a shell."], "caution": "Some of these results are doubtful; see the notes after them.", "values": {"host_band_gap_eV": 0.43, "stable_charges": [1, 0], "further_charges_may_be_stable": true, "transition_levels": [{"charges": "+1/0", "above_valence_band_eV": null, "below_conduction_band_eV": null}], "formation_energy_with_fermi_level_at_valence_band_top_eV": {"+3": 2.56, "+2": 2.09, "+1": 1.64, "0": null}, "formation_energy_with_fermi_level_in_mid_gap_eV": 1.85, "growth_for_these_energies": {"favours_the_defect": "most", "chemical_potentials_from_elements_at_0_K_eV": {"Mo": -0.35, "In": -0.42}, "in_equilibrium_with": ["solid Mo₅As₄ from the Materials Project", "solid Mo₂As₃ from the Materials Project"]}, "unpaired_electrons": {"+1": 2}}, "structure": {"cell": {"a": 6.082}, "sites": [["In", "4a", 0, 0, 0], ["As", "4c", 0.25, 0.25, 0.25]], "relaxed_in": "r²SCAN+rVV10", "starting_structure": "a measured one from the Crystallography Open Database"}, "ground_state": {"method": "r²SCAN+rVV10", "program": "our DFT code", "energy_above_hull_meV_per_atom": 0, "magnetic_order": "none"}, "notes_on_the_results": {"notes": ["Aligned by the mean electrostatic potential, HSE06's valence-band top lies 0.14 eV below r²SCAN+rVV10's, and its conduction-band bottom 0.16 eV above r²SCAN+rVV10's, whose gap is 0.13 eV with the supercell's settings. Unless it is said below, a deep level stays put while those edges move, so its depth changes by that edge's shift.", "With r²SCAN+rVV10, VASP also relaxed the states that are stable or nearly so in a larger supercell, of 128 atoms whose images lie 17.2 Å apart, and corrected them likewise. That changed their energies by −0.02 eV at +1 and +0.07 eV at 0. The results include those changes, while the structures and any other state's energy are the first cell's. Counting from the valence-band top, the first cell alone gave (+1/0) not settled.", "The level (+1/0) isn't given: a further electron may well be held like the one before it, but this method can't show how deeply. It isn't known whether the defect can turn negative.", "At a charge of +1, with two unpaired electrons and 82% of the atoms' spin on one Mo, it has 4 As at 2.49 Å, where In had 4 As at 2.63 Å.", "These further numbers aren't settled. By r²SCAN+rVV10's own states, at +3, +2, +1, 0, −1, −2 and −3, (+1/0) lies 0.36 eV inside the conduction band.", "These numbers aren't settled, and are only for information. With the Fermi level at the valence-band top, the formation energy came out at 2.06 eV or less at a charge of 0. A bound isn't a run's energy, but that of the next charge with a weakly bound carrier added.", "With the Fermi level at the valence-band top, the formation energy is 3.67 eV at a charge of −1, 5.37 eV at −2 and 7.30 eV at −3. By these runs those charges are never stable, and in a larger cell the defect may not keep them.", "At a charge of +2, where it isn't stable, the last carriers may be the band's own, which only so small a cell holds near the defect. Each charge's spin was chosen at a k-point that splits degenerate levels, and in PBEsol unless another came close there, so a higher one may be the true one. Only the nearest neighbours are listed, so longer bonds may be left out.", "The functionals r²SCAN+rVV10, HSE06 and DD-RSH-CAM agree that this defect can turn positive (a donor level), and that it is stable at a charge of +1 and 0. A level counts here however deep it is, and needn't dope the crystal. Further charges may be stable in each. No level has a value in two of them. These results aren't independent: each hybrid starts from r²SCAN+rVV10's structures and spins and tries no other charge, and r²SCAN+rVV10 takes HSE06's band edges.", "Across a series of dopants on In's site in this crystal, r²SCAN+rVV10 and HSE06 only partly agree on the trend of the levels that both give as values. Among 14 dopants, 27 pairs of those levels have the same charges and lie at least 5% of the gap apart in some functional, and both put 20 of these pairs in the same order. That leaves out any level that one of them doesn't settle, on which they may agree less. On whether a dopant can turn positive, negative, both or neither anywhere in the gap, they agree for 20 of the 21 whose stable charges both give. DD-RSH-CAM has too few of those levels to be compared.", "The remaining notes are on the crystal's structure and ground state.", "In r²SCAN+rVV10, a gap as narrow as this crystal's is often half the real one, or less."]}, "run_times": {"this_property": ["Our DFT code, r²SCAN single point, 2 runs (2 atoms): 2 s (6×6×6 k-mesh) and 6 s (9×9×9 k-mesh) on 4 vCPUs (AMD EPYC 9R45).", "Our DFT code, r²SCAN single point with band energies, 4 runs (2 atoms, 7×7×7 k-mesh): from 3 s (bands at 2 k-points) to 5 s (bands at 4 k-points) on 4 vCPUs, summing to 16 s.", "Our DFT code, HSE06 single point with band energies, 2 runs (2 atoms, 7×7×7 k-mesh): 5 s (bands at 1 k-point) and 17 s (bands at 2 k-points) on 16 vCPUs (AMD EPYC).", "Our DFT code, r²SCAN DFPT permittivity and Born charges with their ground state (2 atoms, 5×5×5 k-mesh): 16 s on 4 vCPUs (Intel Xeon Platinum 8488C).", "Our DFT code, r²SCAN DFPT Γ-point phonons with their ground state (2 atoms, 5×5×5 k-mesh): 31 s on 4 vCPUs (Intel Xeon Platinum 8259CL).", "pydefect, finite-size charge corrections, 34 runs: 2 to 4 s each on 4 vCPUs, summing to 98 s.", "Its runs, timed or not, include those on the perfect crystal, and any on an element, but not those behind its hull of competing phases."]}}